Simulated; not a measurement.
{"formula": "CaPdAg2", "space_group": "Cmcm", "property": "Bader charges", "method": {"name": "r²SCAN, with Bader's analysis of the density", "program": "our DFT code", "known_error": "In our tests on over 100 crystals, our DFT code's and VASP's mean charges of an element differed by 0.01 e in the median, and by about 0.3 e at most, in perchlorates, where our DFT code's match a calculation with all the electrons."}, "notes": ["A Bader charge is not an oxidation state: in a salt it's usually smaller, and in an alloy it also counts how the atoms share the space.", "Our own script averages the atoms' charges, and gives any maximum of the density on a bond between two like atoms of a non-metal or metalloid to those atoms.", "Electrons between the atoms, as in an electride, count as an atom's unless the density has a maximum there."], "structure": {"cell": {"a": 4.41, "b": 9.87, "c": 7.521}, "sites": [["Ca", "4c", 0, 0.0731, 0.25], ["Pd", "4c", 0, 0.7821, 0.25], ["Ag", "8f", 0, 0.3635, 0.0576]], "relaxed_in": "r²SCAN", "starting_structure": "a calculated one from the Alexandria database"}, "values": {"mean_charges_e": {"Ca": 1.42, "Pd": -0.67, "Ag": -0.37}, "mean_basin_volumes_Å3": {"Ca": 14.1, "Pd": 21.8, "Ag": 23.0}}, "ground_state": {"method": "r²SCAN", "program": "our DFT code", "energy_above_hull_meV_per_atom": 41, "magnetic_order": "none"}, "run_times": {"this_property": ["Our DFT code, r²SCAN single point with Bader charges (8 atoms, 600 k-points): 30 s on 4 vCPUs (AMD EPYC)."]}}